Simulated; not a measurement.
{"formula": "Y2In", "space_group": "Pnma", "property": "orbital make-up of the electronic states", "method": {"name": "r²SCAN, with Löwdin's projections of the states", "program": "our DFT code", "known_error": "In our tests on 61 crystals, our DFT code and VASP agreed within 0.05 eV on a centre and 1 point on a share nine times in ten, but another choice of orbitals often changes a share by 10 to 60% of itself, and typically moves a centre by 0.1 eV, or by 0.3 for an early metal's d and 0.7 for a metal's p."}, "notes": ["Our DFT code projects the states on free atoms' orbitals, made orthogonal by Löwdin's method, and our own script averages over energy, so counts and shares are approximate.", "A shell's centre is the mean energy of the middle 80% of its filled states, over all its element's atoms, and its marks are the means around their 10% and 90% points. Its count includes its share of the bonds, so a formally empty shell has one too.", "Energies are from the Fermi level, and states are counted down to −17 eV. A shell may have gaps between its marks, so its centre is a mean and needn't be a level. Weight in a distant band can pull a mark far out, and the centre too.", "Densities of states are of both spins, and are converged to about 5%, except beside narrow peaks and in dips. Those at the Fermi level are averaged over about 0.1 eV, so beside a steep edge they take in its tail.", "The rest of the states lies in shells that aren't named, such as most elements' outer s, or in no orbital, as between the atoms. Most metals' empty p shells aren't projected on, so their neighbours' counts and shares take in part of that weight.", "The d shell of Y is wide enough to take in part of the neighbours' states, so its weight in the filled states and at the Fermi level can be too high.", "These states are calculated without spin–orbit coupling, which would split In 5p."], "caution": "The crystal's structure or ground state is in some doubt; see the notes after the results.", "structure": {"cell": {"a": 6.835, "b": 5.114, "c": 9.91}, "sites": [["Y", "4c", 0.0424, 0.25, 0.2043], ["Y", "4c", 0.1723, 0.25, 0.5659], ["In", "4c", 0.2095, 0.25, 0.8863]], "relaxed_in": "r²SCAN", "starting_structure": "a calculated one from the Open Quantum Materials Database"}, "values": {"filled_shells": {"Y 4d": {"electrons_per_atom": 2.0, "centre_eV": -1.44, "lower_mark_eV": -4.4, "upper_mark_eV": -0.3}, "In 5s": {"electrons_per_atom": 1.2, "centre_eV": -5.77, "lower_mark_eV": -6.5, "upper_mark_eV": -4.0}, "In 5p": {"electrons_per_atom": 2.6, "centre_eV": -1.71, "lower_mark_eV": -3.2, "upper_mark_eV": -0.6}}, "states_at_the_fermi_level_per_eV_per_atom": 0.73, "mean_states_per_eV_per_atom_in_ranges_from_the_fermi_level": {"−1.5 to 0 eV": 0.84, "−0.3 to 0 eV": 0.63, "0 to 0.3 eV": 0.85, "0 to 1.5 eV": 1.0}, "shares_at_the_fermi_level_percent": {"Y 4d": 80, "In 5p": 13, "In 5s": 1, "the rest": 6}, "states_at_the_fermi_level_per_eV_per_atom_of_its_element": {"Y 4d": 0.88, "In 5s": 0.015, "In 5p": 0.28}}, "ground_state": {"method": "r²SCAN", "program": "our DFT code", "energy_above_hull_meV_per_atom": 9, "magnetic_order": "ferromagnetic"}, "notes_on_the_results": {"notes": ["Within 1.5 eV of the Fermi level the density of states, per eV and atom and averaged over about 0.1 eV, is highest (1.26) at +0.50 eV. Within 1.5 eV of the Fermi level it is lowest (0.51) at −0.30 eV.", "The remaining notes are on the crystal's structure and ground state.", "The crystal lies 9 meV per atom above another structure of this formula, a measured one (COD 1539401) in space group P6_3/mmc.", "DFT often gives a metal weak moments that the real one lacks, so this one's may not be real."]}, "run_times": {"this_property": ["Our DFT code, r²SCAN single point with density of states, 2 runs (12 atoms, 140 k-points, 910-point k-mesh for the density of states, spin-polarised): 77 to 83 s each on 16 vCPUs (AMD EPYC)."]}}